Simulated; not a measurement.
{"material": "amorphous Ga₉₁Mg₉ oxide", "family": "amorphous oxide semiconductors", "design": {"base": "Ga", "second": "Mg", "second_percent": 9, "third": null, "third_percent": 0, "fourth": null, "fourth_percent": 0}, "nominal_atomic_percent": {"Ga": 37.07, "Mg": 3.67, "O": 59.27}, "method": "One cell of this glass, which learned potentials quenched from the melt and DFT then relaxed. One cell's values scatter about the glass's. Springs kept the hot anions from pairing. So fast a quench leaves more disorder than a real glass has, and the composition may really crystallise or unmix. VASP then calculated the cells in r²SCAN+rVV10 at one k-point, without spin. A cell counts as relaxed if no force is over 0.15 eV/Å. A learned potential proposes how the ions follow a strain or a field, and directions in which it slides are pinned. That can leave one cell's modulus a fifth too high. The moduli are Voigt's averages, an upper bound. Neighbours are counted within 1.32 times the cation's usual distance to its three nearest anions, and their means are over the cations. The mean bond length averages each kind of bond's median. The formation energy is from the elements' crystals and molecules, whose runs had their own cutoff and k-meshes, with no correction. The electrons' responses are plain r²SCAN's. The spectrum is of independent electrons on a finer mesh, with the empty bands raised by HSE06's shift. Tauc's line is fitted where α is 30,000 to 200,000 per cm, and no gap is given where it ends well below the cells' lowest transitions. The index is at 633 nm, from ε∞ in a finite field, with that spectrum's dispersion.", "check_against_measurements": {"summary": "Against measurements on dense films and bulk glasses of oxides and oxynitrides, this method's mean error, and its root-mean-square error in a change, were: density 1% low and 5% (45 cases); Young's modulus 18% low and 21% (29 cases); index 1% high and 3% (34 cases); dielectric constant κ 3% low and 37% (76 cases); Tauc gap 13% low and 23% (31 cases, and 1 with no value). Over amorphous materials of all sorts, they were 1% high and 2% for 50 bond lengths, and 1% high and 13% for 53 coordination numbers. No formation energy or thermal conductivity was compared.", "properties": {"density": {"bar": "met", "least_change_taken_as_resolved": "12%"}, "Young's modulus": {"bar": "missed, with an error in a change of 21% (23% among films), against a bar of 11% and 64% for predicting no change", "least_change_taken_as_resolved": "26%"}, "refractive index": {"bar": "missed, with an error in a change of 4.1% among films, against a bar of 3.5% and 19% for predicting no change", "least_change_taken_as_resolved": "7%"}, "dielectric constant κ": {"bar": "missed, with an error in a change of 37% (45% among films), against a bar of 15% and 90% for predicting no change", "least_change_taken_as_resolved": "57%"}, "mean bond length": {"bar": "missed, with an error in a change of 2.7% among films, against a bar of 2% and 22% for predicting no change", "least_change_taken_as_resolved": "4%"}, "mean coordination number": {"bar": "missed, with an error in a change of 13% (15% among films), against a bar of 10% and 69% for predicting no change", "least_change_taken_as_resolved": "17%"}}}, "atoms_in_the_cell": {"Ga": 38, "Mg": 3, "O": 60}, "density_g_per_cm3": 5.175, "youngs_modulus_gpa": 130.13, "mean_coordination": 4.78, "mean_bond_length_angstrom": 1.911, "formation_energy_ev_per_atom": -2.056, "static_dielectric_constant": 11.485, "refractive_index": 1.885, "bulk_modulus_gpa": 113.502, "shear_modulus_gpa": 49.709, "electronic_dielectric_constant": 3.45, "hse06_gap_between_levels_at_gamma_ev": 3.612, "failures": [], "structure_from_the_learned_potential": {"cubic_cell_side_angstrom": 10.671, "positions_angstrom": {"Ga": [[9.798, 8.605, 2.188], [8.469, 2.157, 6.119], [7.265, 8.01, 3.564], [6.738, 10.452, 2.547], [10.126, 0.925, 8.467], [3.455, 3.85, 10.147], [2.868, 6.954, 0.554], [7.599, 6.002, 9.939], [0.918, 2.032, 5.619], [1.355, 3.017, 1.989], [6.15, 7.922, 0.251], [2.539, 1.211, 9.573], [5.129, 6.102, 5.061], [0.925, 9.46, 10.323], [9.208, 4.371, 8.02], [2.685, 7.363, 6.515], [2.605, 7.769, 3.514], [10.66, 7.197, 4.61], [5.254, 2.202, 4.856], [1.813, 10.073, 7.314], [1.236, 6.166, 9.125], [10.049, 8.001, 7.494], [4.438, 2.268, 1.606], [2.357, 4.771, 4.541], [7.463, 9.53, 6.218], [4.613, 9.581, 5.229], [7.895, 9.43, 9.408], [10.475, 4.12, 0.169], [3.916, 9.811, 1.239], [2.631, 0.477, 3.658], [9.874, 4.204, 4.081], [3.455, 3.708, 7.23], [8.012, 6.157, 6.111], [7.398, 2.55, 3.058], [8.052, 5.653, 1.985], [6.335, 4.18, 7.511], [4.755, 9.485, 8.391], [4.516, 6.233, 8.445]], "Mg": [[9.489, 0.901, 0.741], [4.95, 5.402, 2.336], [9.979, 10.248, 4.781]], "O": [[0.443, 9.379, 8.473], [3.143, 6.512, 2.281], [1.645, 4.157, 0.581], [4.35, 4.082, 1.082], [8.764, 9.609, 3.349], [5.668, 9.775, 6.784], [10.319, 2.629, 1.319], [2.178, 3.36, 5.777], [7.122, 1.991, 4.824], [0.697, 1.002, 9.838], [9.627, 5.744, 5.025], [10.283, 9.742, 0.893], [1.798, 6.553, 4.883], [2.592, 9.217, 5.922], [8.75, 0.367, 9.609], [4.268, 8.17, 0.478], [3.28, 0.027, 8.278], [4.119, 4.821, 4.176], [3.882, 1.982, 10.52], [3.019, 5.798, 9.723], [9.942, 2.662, 5.04], [6.592, 8.734, 1.899], [6.033, 9.591, 9.716], [5.546, 2.802, 3.072], [8.376, 8.871, 7.746], [0.733, 0.87, 7.018], [4.057, 0.746, 4.85], [7.973, 4.079, 6.432], [3.802, 7.929, 8.017], [9.077, 6.303, 7.644], [5.07, 0.434, 1.822], [2.515, 3.011, 8.643], [6.553, 5.991, 0.99], [1.231, 7.513, 10.512], [9.395, 2.494, 7.767], [2.741, 1.954, 2.524], [5.081, 3.067, 6.462], [0.966, 0.689, 4.323], [0.084, 4.693, 9.082], [3.138, 9.499, 2.973], [0.689, 8.062, 3.13], [7.586, 4.413, 8.968], [6.323, 6.309, 3.622], [10.409, 8.575, 5.764], [4.155, 7.71, 4.885], [8.099, 7.857, 10.406], [8.373, 4.109, 3.008], [6.005, 6.846, 9.302], [9.08, 5.273, 0.462], [0.949, 4.2, 3.418], [1.077, 6.985, 7.524], [6.285, 9.729, 4.274], [3.495, 5.625, 6.823], [7.711, 7.849, 5.383], [6.164, 5.879, 6.58], [7.83, 1.172, 1.965], [4.821, 4.334, 8.64], [8.854, 7.094, 2.765], [2.511, 10.253, 0.176], [8.679, 0.283, 6.123]]}}, "structure_relaxed_by_dft": {"cubic_cell_side_angstrom": 10.572, "positions_angstrom": {"Ga": [[9.638, 8.386, 2.001], [8.319, 2.099, 5.929], [7.09, 7.782, 3.567], [6.867, 10.257, 2.563], [10.067, 0.839, 8.435], [3.674, 3.8, 9.958], [2.617, 6.553, 0.752], [7.84, 6.213, 9.385], [0.841, 1.983, 5.472], [1.719, 3.471, 1.802], [5.998, 7.573, 0.35], [2.663, 1.176, 9.584], [5.025, 5.948, 5.157], [1.058, 9.418, 10.276], [9.161, 4.147, 7.931], [2.676, 7.339, 6.473], [2.588, 7.688, 3.548], [10.538, 7.136, 4.587], [5.039, 2.517, 4.678], [1.789, 10.042, 7.206], [1.251, 6.126, 9.045], [9.92, 8.048, 7.454], [4.414, 2.042, 1.544], [2.338, 4.732, 4.668], [7.319, 9.441, 6.122], [4.514, 9.608, 5.155], [7.718, 9.466, 9.445], [10.293, 4.318, 0.19], [4.095, 9.505, 1.263], [2.563, 0.489, 3.499], [9.826, 4.186, 3.908], [3.401, 3.598, 7.205], [7.932, 6.033, 6.056], [7.346, 2.546, 2.896], [7.817, 5.563, 1.788], [6.323, 4.04, 7.481], [4.694, 9.434, 8.357], [4.533, 6.201, 8.384]], "Mg": [[9.661, 0.995, 0.77], [4.849, 5.083, 2.432], [9.839, 10.103, 4.564]], "O": [[0.416, 9.38, 8.401], [3.169, 6.307, 2.506], [1.249, 5.092, 0.867], [3.577, 3.969, 1.233], [8.588, 9.418, 3.186], [5.562, 9.745, 6.743], [0.008, 2.779, 1.15], [2.072, 3.302, 5.851], [6.905, 2.166, 4.667], [0.792, 0.942, 9.799], [9.565, 5.647, 5.011], [10.326, 9.692, 0.968], [1.761, 6.503, 4.914], [2.589, 9.204, 5.811], [8.697, 0.431, 9.65], [4.102, 7.817, 0.516], [3.253, 0.07, 8.177], [4.139, 4.413, 4.321], [4.231, 1.967, 10.29], [3.024, 5.685, 9.602], [9.787, 2.631, 4.87], [6.319, 8.532, 1.955], [5.857, 9.519, 9.771], [5.544, 3.003, 2.703], [8.243, 8.941, 7.742], [0.715, 0.914, 6.939], [3.983, 0.916, 4.684], [7.955, 4.055, 6.338], [3.772, 7.855, 7.958], [8.903, 6.342, 7.722], [5.156, 0.339, 1.868], [2.508, 2.966, 8.697], [6.161, 5.768, 1.087], [1.235, 7.507, 10.384], [9.209, 2.311, 7.631], [2.671, 1.869, 2.296], [5.047, 2.953, 6.513], [0.907, 0.617, 4.213], [0.111, 4.602, 8.931], [3.203, 9.372, 3.012], [0.644, 7.941, 3.067], [7.563, 4.339, 8.876], [6.244, 6.055, 3.751], [10.294, 8.551, 5.703], [4.116, 7.577, 4.952], [8.043, 7.889, 10.426], [8.401, 4.053, 2.744], [6.075, 6.829, 9.167], [8.859, 5.419, 0.262], [1.061, 4.135, 3.456], [1.04, 6.976, 7.454], [6.22, 9.589, 4.288], [3.466, 5.51, 6.731], [7.669, 7.729, 5.366], [6.101, 5.786, 6.656], [7.927, 1.134, 1.941], [4.863, 4.319, 8.632], [8.669, 6.925, 2.677], [2.704, 10.178, 0.225], [8.512, 0.262, 5.81]]}}, "run_times": ["melt and quench on the learned potential PET-MAD-S 1.6 (with VASP's single points, to correct its pressure), 6 runs (98 to 103 atoms): 1,636 to 3,264 s each on 16 vCPUs (AMD EPYC, Intel Xeon).", "r²SCAN+rVV10 relaxation in VASP, 6 runs (98 to 103 atoms): 701 to 1,949 s each on 16 vCPUs (AMD EPYC, Intel Xeon).", "r²SCAN response to a field in VASP, 4 runs (98 to 103 atoms): 1,533 to 2,709 s each on 16 vCPUs (AMD EPYC, Intel Xeon).", "r²SCAN+rVV10 force constants in VASP, 4 runs (98 to 103 atoms): 1,010 to 1,537 s each on 16 vCPUs (AMD EPYC, Intel Xeon).", "r²SCAN+rVV10 elastic constants in VASP, 6 runs (98 to 103 atoms): 1,633 to 3,068 s each on 16 vCPUs (AMD EPYC, Intel Xeon).", "HSE06 levels in VASP, 4 runs (98 to 103 atoms): 323 to 637 s each on 16 vCPUs (AMD EPYC, Intel Xeon).", "r²SCAN optical spectrum in VASP, 4 runs (98 to 103 atoms): 1,470 to 1,870 s each on 16 vCPUs (AMD EPYC, Intel Xeon)."]}